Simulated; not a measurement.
{"formula": "TiV2O7", "space_group": "Pa-3", "property": "surface energy and band edges", "of": {"face": "(1 0 0)", "termination": "O, with V at 1.61 Å beneath it as cut"}, "method": {"name": "r²SCAN on a slab, with HSE06 for the band edges that are marked so", "program": "dft", "known_error": "In our tests on ten faces, ionisation energies were on average 0.4 eV off in HSE06 and 0.8 in r²SCAN, and up to 1.1 and 1.7 too low (MgO), and seven faces' affinities 0.3 and 0.4 eV off on average, and up to 0.9 and 1.2; the surface energy is untested."}, "notes": ["The band edges are the crystal's own, and leave out the face's states in the gap.", "The cut isn't flat, but goes round some atoms.", "The cut breaks 5.5 Ti–O (1.94 Å) bonds per nm², for the two new faces together.", "The slab is bare and stoichiometric. A learned potential (PET-OMat) chose its cut and starting positions, from which r²SCAN relaxed it, with its middle held. A reconstruction may have been missed.", "The remaining notes are on the crystal's structure and ground state.", "In our tests on thirteen oxides of pentavalent V, the gap in r²SCAN was from 13% narrower than the measured one to 30% wider, and more often wider."], "values": {"surface_energy_J_per_m2": 0.4, "ionisation_energy_eV": 9.05, "electron_affinity_eV": 6.65, "ionisation_energy_hse06_eV": 9.8, "electron_affinity_hse06_eV": 6.37, "gap_at_face_eV": 2.15, "filled_surface_states_above_valence_top_eV": 0.25, "tensile_surface_stress_averaged_over_directions_N_per_m": 0.5, "outer_atoms_move_out_from_slab_middle_A": {"O": -0.18}}, "structure": {"cell": {"a": 8.566}, "sites": [["Ti", "4a", 0, 0, 0], ["V", "8c", 0.3812, 0.3812, 0.3812], ["O", "4b", 0.5, 0.5, 0.5], ["O", "24d", 0.0643, 0.6933, 0.4013]], "relaxed_in": "r²SCAN", "starting_structure": "a calculated one from the Materials Project", "slab": {"atoms": 120, "thickness_A": 25.7, "surface_cell": {"a": 8.57, "b": 8.57, "gamma": 90.0}}}, "ground_state": {"method": "r²SCAN", "program": "dft", "energy_above_hull_meV_per_atom": 0, "magnetic_order": "none"}, "run_times": {"this_property": ["The learned potential PET-OMat, first guess at the structure, which DFT may not use (40 atoms): 9 s on 4 vCPUs (AMD EPYC).", "The learned potential PET-OMat, screening and relaxations of candidate slabs, 4 runs: from 3.5 min (at most 128 atoms, 1 face) to 12 min (at most 200 atoms, 2 faces) on 16 vCPUs, summing to 30 min.", "r²SCAN relaxation in a fixed cell (80 atoms, 4 k-points, cell with vacuum, 9 steps): 2.4 min on 4 vCPUs (Intel Xeon 6975P-C).", "r²SCAN single point, 2 runs: 10 s (40 atoms, 3×3×3 k-mesh) and 90 s (80 atoms, 9 k-points, cell with vacuum) on 4 vCPUs (Intel Xeon 6975P-C).", "r²SCAN relaxation in a fixed cell, 5 runs (cell with vacuum): from 1.7 min (120 atoms, 4 k-points, 9 steps) to 15 min (200 atoms, 6 k-points, 16 steps) on 16 vCPUs (Intel Xeon), summing to 25 min.", "r²SCAN single point, 7 runs: from 20 s (80 atoms, 4 k-points, cell with vacuum) to 4.4 min (200 atoms, 8 k-points, cell with vacuum) on 16 vCPUs (Intel Xeon), summing to 11 min.", "r²SCAN single point (40 atoms, 24 k-points): 28 s on 4 vCPUs (Intel Xeon).", "r²SCAN single point with band energies, 3 runs (cell with vacuum): from 3.1 min (120 atoms, 9 k-points, bands at 16 k-points) to 10 min (200 atoms, 8 k-points, bands at 10 k-points) on 16 vCPUs (Intel Xeon), summing to 16 min.", "r²SCAN single point with band energies (40 atoms, 3×3×3 k-mesh, bands at 1 k-point): 16 s on 4 vCPUs (Intel Xeon).", "HSE06 single point with band energies (40 atoms, 3×3×3 k-mesh, bands at 1 k-point): 29 s on 32 vCPUs (AMD EPYC).", "HSE06 single point (80 atoms, 4 k-points, cell with vacuum): 2.2 min on 16 vCPUs (Intel Xeon).", "Together these used 23 vCPU-hours.", "These runs were for 3 cuts of its faces together."]}}